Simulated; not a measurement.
{"formula": "Ti3Nb2Ir", "space_group": "Cmmm", "property": "Mössbauer parameters", "of": {"nucleus": "193Ir"}, "method": {"name": "r²SCAN", "program": "dft", "known_error": "These runs use's own PAW data, which differ from the ground state's."}, "notes": ["Spin–orbit coupling is left out, which can move the gradients at and beside Ir. In our tests it moved some heavy elements' by next to nothing, and Bi's in Bi₂Se₃ by over half."], "values": {"sites": {"Ir": {"isomer_shift_mm_per_s": 1.63, "quadrupole_splitting_mm_per_s": -0.73, "Vzz_1e21_V_per_m2": -4.71, "asymmetry": 0.1, "Vzz_axis": "along c"}}}, "structure": {"cell": {"a": 4.424, "b": 13.378, "c": 6.631}, "sites": [["Ti", "4k", 0, 0, 0.2695], ["Ti", "8n", 0, 0.3304, 0.2668], ["Nb", "2b", 0.5, 0, 0], ["Nb", "2c", 0.5, 0, 0.5], ["Nb", "4i", 0, 0.1661, 0], ["Ir", "4j", 0, 0.1676, 0.5]], "relaxed_in": "r²SCAN", "starting_structure": "a calculated one from the Alexandria database"}, "ground_state": {"method": "r²SCAN", "program": "dft", "energy_above_hull_meV_per_atom": 49, "magnetic_order": "none"}, "notes_on_the_results": {"notes": ["The parameters are for atoms at rest. Velocities are for the γ ray of 73 keV. The splitting has the sign of eQVzz, for the ground level's tabulated quadrupole moment Q of +751 mb (Stone, IAEA, INDC(NDS)-0833, 2021).", "By Löwdin's projections in the DFT code, Ir's d orbitals hold 7.95 electrons, and dxy + dx²−y² − (dxz + dyz)/2 − dz² is 0.00, with z along the axis of Vzz. These counts move charge from anions to cations, so they compare only between sites with like neighbours, and to about 0.03 electron. A positive imbalance makes Vzz more positive, but uneven p orbitals, which aren't counted, often outweigh it.", "The isomer shift is against Ir metal, from the density at the nucleus by a straight line that is fitted to the measured shifts of 7 sites. So few sites make the known error itself unsure, and five of them are complex ions, which we calculated in salts of our own choice."]}, "run_times": {"this_property": ["r²SCAN single point with electric field gradients (12 atoms, 960 k-points): 3.4 min on 4 vCPUs (Intel Xeon).", "r²SCAN single point with electric field gradients on a coarser k-mesh as a check (12 atoms, 480 k-points): 27 s on 4 vCPUs (Intel Xeon).", "r²SCAN single point (12 atoms, 480 k-points): 14 s on 16 vCPUs (AMD EPYC).", "Together these used 19 vCPU-minutes."]}}